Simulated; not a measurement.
{"formula": "Hf2Zn2Sn", "space_group": "Cmmm", "property": "Bader charges", "method": {"name": "r²SCAN, with Bader's analysis of the density", "program": "our DFT code", "known_error": "In our tests on over 100 crystals, our DFT code's and VASP's mean charges of an element differed by 0.01 e in the median, and by about 0.3 e at most, in perchlorates, where our DFT code's match a calculation with all the electrons."}, "notes": ["A Bader charge is not an oxidation state: in a salt it's usually smaller, and in an alloy it also counts how the atoms share the space.", "Our own script averages the atoms' charges, and gives any maximum of the density on a bond between two like atoms of a non-metal or metalloid to those atoms.", "Electrons between the atoms, as in an electride, count as an atom's unless the density has a maximum there.", "The values leave out spin–orbit coupling."], "values": {"mean_charges_e": {"Hf": 1.13, "Zn": -0.7, "Sn": -0.85}, "mean_basin_volumes_Å3": {"Hf": 16.7, "Zn": 16.7, "Sn": 24.9}}, "structure": {"cell": {"a": 4.272, "b": 13.366, "c": 3.212}, "sites": [["Hf", "4i", 0, 0.1213, 0], ["Zn", "4j", 0, 0.2966, 0.5], ["Sn", "2c", 0.5, 0, 0.5]], "relaxed_in": "r²SCAN", "starting_structure": "a calculated one from the Alexandria database"}, "ground_state": {"method": "r²SCAN", "program": "our DFT code", "energy_above_hull_meV_per_atom": 55, "magnetic_order": "none"}, "run_times": {"this_property": ["Our DFT code, r²SCAN single point with Bader charges (5 atoms, 972 k-points): 24 s on 4 vCPUs (AMD EPYC)."]}}